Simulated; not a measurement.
{"formula": "Cu3PSe3S", "space_group": "Cm", "property": "electric field gradients and quadrupole couplings", "method": {"name": "r²SCAN", "program": "dft", "known_error": "In our tests on 74 crystals, 83 quadrupole couplings of various elements lay typically 10% from the measured ones, and within 25% four times in five, though small ones can be far off."}, "notes": ["The gradients are for atoms at rest. Vzz is the tensor's principal value of largest size. A coupling is the size of eQVzz/h, for the isotope's tabulated quadrupole moment Q (Stone, IAEA, INDC(NDS)-0833, 2021). A site's number counts its element's sites in the structure's order.", "The remaining notes are on the crystal's structure and ground state.", "r²SCAN puts Cu's and Ag's filled d levels too high, so such a compound's gap is typically 0.6 to 1.1 eV too narrow, and can close."], "structure": {"cell": {"a": 7.631, "b": 7.695, "c": 6.525, "beta": 125.22}, "sites": [["Cu", "2a", 0, 0, 0], ["Cu", "4b", 0.0212, 0.2647, 0.5258], ["P", "2a", 0.5214, 0, 0.0083], ["Se", "2a", 0.1549, 0, 0.7592], ["Se", "4b", 0.1386, 0.2603, 0.2569], ["S", "2a", 0.6314, 0, 0.7751]], "relaxed_in": "r²SCAN", "starting_structure": "a calculated one from the Open Quantum Materials Database"}, "values": {"sites": {"Cu1": {"Vzz_1e21_V_per_m2": 4.73, "asymmetry": 0.09, "Vzz_axis": "at 63° to its shortest bond (to S)", "isotope": "63Cu", "quadrupole_coupling_size_MHz": 25.2, "highest_NQR_line_MHz": 12.6}, "Cu2": {"Vzz_1e21_V_per_m2": -2.03, "asymmetry": 0.44, "Vzz_axis": "at 40° to its shortest bond (to S)", "isotope": "63Cu", "quadrupole_coupling_size_MHz": 10.8, "highest_NQR_line_MHz": 5.57}, "P": {"Vzz_1e21_V_per_m2": 0.7, "asymmetry": 0.4}, "Se1": {"Vzz_1e21_V_per_m2": 43.0, "asymmetry": 0.01}, "Se2": {"Vzz_1e21_V_per_m2": 43.4, "asymmetry": 0.12}, "S": {"Vzz_1e21_V_per_m2": 17.6, "asymmetry": 0.06, "isotope": "33S", "quadrupole_coupling_size_MHz": 29.5, "highest_NQR_line_MHz": 14.8}}}, "ground_state": {"method": "r²SCAN", "program": "dft", "energy_above_hull_meV_per_atom": 11, "magnetic_order": "none"}, "notes_on_the_results": {"notes": ["By Löwdin's projections, Cu1's d orbitals hold 9.81 electrons, and dxy + dx²−y² − (dxz + dyz)/2 − dz² is +0.03, with z along the axis of Vzz; Cu2's d orbitals hold 9.79 electrons, and dxy + dx²−y² − (dxz + dyz)/2 − dz² is −0.01, with z along the axis of Vzz. These counts move charge from anions to cations, so they compare only between sites with like neighbours, and to about 0.03 electron. A positive imbalance makes Vzz more positive, but uneven p orbitals, which aren't counted, often outweigh it.", "The remaining notes are on the crystal's structure and ground state.", "The crystal lies 11 meV per atom above another structure of this formula, one from our own calculations in space group Pmn2_1."]}, "run_times": {"this_property": ["r²SCAN single point with electric field gradients (8 atoms, 245 k-points): 11 s on 4 vCPUs (AMD EPYC).", "r²SCAN single point (8 atoms, 245 k-points): 16 s on 4 vCPUs (AMD EPYC).", "Together these used 1.8 vCPU-minutes."]}}